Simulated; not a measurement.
{"film": "Ni2Al3", "face": "Ni₂Al₃(10-11)", "precursor": "Ni(CH2CHCH2)Cp", "co_reactants": ["AlI3", "H2"], "abbreviations": {"CpH": "cyclopentadiene, C5H6", "Cp": "cyclopentadienyl, C5H5"}, "about": "A calculated cycle of thermal atomic layer deposition (ALD), in growth on one face of the film itself, so it says nothing of nucleation on another material. Its values are calculated, and use a measurement only where they say so. The precursor and the process may never have been tried, and volatility wasn't calculated. * marks an adsorbed species, (g) a gas and (s) a solid. Formulas show which atoms are joined, and no multiple bonds.", "caveat": "In rev-vdW-DF2's tests of this slab with Cl, CO and an adatom, a finer k-mesh than the energies' moved an energy of adsorption by up to 0.01 eV (0.9%), a wider cell (where the site was the same) by 0.01 eV (0.9%), and more held layers by 0.04 eV (2.9%), where the percentages are of those energies' mean size.", "series": ["Thermal ALD on Ni₂Al₃(10-11) with AlI3 and then H2, in which the metal's precursor changes", "Thermal ALD on Ni₂Al₃(10-11) from Ni(CH2CHCH2)Cp, in which the co-reactant changes", "Thermal ALD from Ni(CH2CHCH2)Cp and AlI3 and then H2, in which the film or its face changes"], "conditions": "Ni(CH2CHCH2)Cp at 10 Pa for 2 s, then AlI3 at 100 Pa for 10 s, then H2 at 100 Pa for 10 s, each followed by 5 s in vacuum. Single AlI3 units are in equilibrium with larger molecules, which are taken to land as such units with no barrier.", "method": {"slab": "The slab was cut from the crystal at rev-vdW-DF2's lattice (a = 4.023, c = 4.895 Å), and is 8.5 Å thick, with its lowest 56% of atoms held and Al outermost. In rev-vdW-DF2 it had the lowest surface energy of 27 endings of 9 low-index faces that aren't polar, each in its smallest cell, at chemical potentials midway between those of the film's equilibria with its two neighbouring solids.", "dft": "Plane-wave PAW DFT in our DFT code. Each adsorbed fragment and each step was calculated alone on a slab about 11 to 14 Å wide. Learned potentials proposed poses and paths, and rev-vdW-DF2 gave the structures and the adsorbates' harmonic vibrations. r²SCAN+rVV10, optB88-vdW and RPBE are single points on those. optB88-vdW is close kin to rev-vdW-DF2, so their agreement shows little. RPBE has no dispersion, and can leave a molecule unbound on those structures, which acts as a false barrier to its landing, so its kinetics means little for bulky precursors.", "network": "The steps were listed by rule: the loss of each ligand, the scissions of small fragments, chosen transfers of H and of ligands, and the ways to volatile products. A step outside that list may be faster. A metal complex or silane that any of our cycles doses is taken only in the pose in which it lands, even where a step makes it on the face. Some have a form that is lower by 0.2 to about 2 eV, so such a step can be far too slow. A larger ligand breaks down only by the one or two routes that a rough search with the learned potential PET-MAD found easiest, and takes H in one order. That choice matters: for one Ru precursor, adding other cycles' carbon fragments cut the growth 7 to 600 times, and the precursor's own deposition thousands of times. The co-reactant by itself runs on all this cycle's steps, which depend on the precursor's ligands, so its own deposit, and whether growth counts as self-limited, can differ greatly between cycles on one face.", "rates": "Harmonic transition-state theory, on the adsorbates' own modes less a saddle's lowest, with those under 50 cm⁻¹ raised to that, and ideal gases with their full entropy. There's no tunnelling, and equivalent paths count once. Diffusion and a molecule's landing in its adsorbed state are assumed to have no barrier. An atom joins or leaves a solid, with no barrier, as a bare adatom. On a flat face a lone one usually lies well above the solid, so the last ligand may leave more easily at a real step or island. A metal atom can also do so with one of the face's O, as at a kink, and in a further run with one halogen. Either can give etching, which may or may not be real. Where DFT's layers of a compound film's own elements, or of Al or Zn, gather into islands, atoms also pass straight between those and the solids, which can speed etching as well as growth, though a step's values are a lone adatom's. Other atoms first have to leave theirs.", "simulation": "Our own mean-field rate equations, with 15 sites a nm² and nothing fitted to measurements, ran from the clean face for up to 100 cycles. Residues can go on building up for thousands, so even a growth that isn't marked as still changing may later fall, or stop. By-products never return, one with a metal, Si or B but no C or H leaves no faster than its vapour pressure in that functional allows (where it isn't also a reactant, and the calculated solids and 100 Pa of O2 can make it up; RPBE's is often many powers of ten above the others', and can give false etching), and the face keeps its structure. In a cycle, residues stay on top and block the face, and a solid that their chemical potentials favour is only noted. The precursor was also run by itself, on the steps that all its cycles on this face share, and once more with its metal's carbides, nitrides, oxides and phosphides free to grow and one atomic layer of the film within reach. Any carbon of its own can also become graphite, with no barrier, in a third such run, and in no other. In those three its own O, and its N except on a nitride, are crowded as its other fragments are. No other solid has a surface of its own, so the model can miss the growth of an oxide that ends a real window. The cycles ended sooner only where they repeated exactly, or were very slow to integrate. Any others are marked as still changing if their deposit varied by over 5% plus 0.005 atoms a nm² in the last 30, unless they swing. A swing's mean can depend on the time steps. The metal and each calculated compound of the film's two elements can grow, with no barrier to nucleation or to mixing, though a bare metal atom reaches a compound only through its pure solid, and one atomic layer of the earlier film can react in each cycle, or in the whole of a reactant's run by itself. Many windows rest on that depth. Bare foreign adatoms that are under 1e-20 a site name no solid, unless the face also holds islands of them, or bare carbon chains.", "crowding": "A fragment's binding weakens as in DFT's layers of it, or of one with the same two or more atoms other than H, and steeply beyond the densest, which a small cell can make too sharp for a large ligand. Any other, and NH3, is raised by the layer's spreading pressure times its van der Waals footprint, and if it's volatile by at most its binding. Any attraction in DFT's layers is left out, unless single atoms gather into islands. A gas with a calculated vapour pressure counts as volatile above 1e-4 Pa, a sharp switch that can itself start or stop the growth. Only this cycle's own layers lend their curves, so another cycle on this face may crowd the same fragment differently. A molecule that may lie on top of the layer takes almost no room, so one that evaporates slowly can pile up past a layer. A metal complex's saddle is raised as its reactants are, and any other by the mean of its two sides. There are no hydrogen bonds between unlike species, so NH3 and H2O are hindered too much. In 5678 of our rev-vdW-DF2 calculations of a fragment or a saddle in a layer of another, made after this rule was chosen, the mean rise was 0.52 eV, and 0.80 eV by this rule, whose mean error was 0.50 eV (77% of the rises' mean size). 40% of those layers were of O, CO, Cl or F, and 75% on pure metals. A full layer can jam, since a step's products need their whole size in it, which can give a false lack of growth. Growth can be very sensitive to those sizes: making one residue 7% smaller cut one cycle's a hundredfold, and giving fragments that differ only in H their own sizes, in place of one, moved some onsets by over 200 K, in several functionals alike. The model also assumes that H crowds only H, that bare metal atoms crowd only each other, that a co-reactant's own O, N, halogen, Si, B, Al or Zn species crowd only each other (but for O beside a halide or oxide precursor), and that all the rest crowd each other. In DFT's layers those groups do crowd each other. The assumption stands in for a real layer's defects and for reactions on top of it, so the groups' amounts can add up to more than a real face holds. One further run has a single group. Where a layer was calculated in two cells, and its lone fragment binds more strongly in the wider one than in the narrower, that gain is left out, as is any smaller repulsion."}, "checks_against_measurements": ["This model missed our pass mark against published processes (70% of each outcome right, and temperatures within 50 K, better than guessing their median and 75% in order). So did an earlier version, whose cases guided its changes. It ran at its own doses, on flat faces, and is fitted to no case, but wasn't built blind to any. Growth counted, self-limited or not, at any temperature that the paper tried, unless one foreign solid stayed favoured. The figures are rev-vdW-DF2's. Its new cases are too few for a pass. Of 6 processes that grew the metal, it grew it in 3, but all of those are just old cases with one more dose. In 6 that grew an oxide or a nitride, it grew no metal, but nothing else either. For 7 precursors, its temperatures of decomposition were a mean 219 K from the published ones (42% of the absolute temperature; +162 K with its sign), or 120 K (23%; +40 K) if their carbon can become graphite, against 85 K for guessing their median. Many of the published ones are only upper bounds, and one is disputed. On the old cases, which are no test of the changes, it grew the metal in 19 of the 24 that did (RPBE in 4, and rev-vdW-DF2 in 2 if every adsorbate crowds every other), and wrongly in 3 of the 11 that didn't. It was off by 78 K (16%; +58 K) in 18 lowest reported temperatures of growth, against 47 K for guessing, and by 267 K (50%; +255 K) in 8 of decomposition, or 126 K (24%; +37 K) with graphite, against 86 K. Temperatures outside 50 to 650 °C count as those ends, and without graphite 9 of the 15 precursors didn't decompose below 650 °C. Most of the processes that grew the metal burn the ligands of Ru, Rh or Ir, and none confirms the model's growth from a chloride, or of a silicide or an aluminide.", "The model also missed our pass mark on published processes for Co, Cu, Ni, Pt, W and four nitrides, with no silicide or aluminide among them. They were listed beforehand, but the model was then changed after runs on closely related cycles, and a few weren't calculated. In rev-vdW-DF2 it grew the metal in 13 of 15 that did (7 if every adsorbate crowds every other, and 4 in RPBE), though two of those were only a Cu precursor's own decomposition. The count stayed at 13 until more of nitrogen's steps were added, which made it 14, but that came after these results had been seen, so the gain is no test. It grew the metal in just 2 of 12 more that had been set aside as poorer tests. It grew a conducting nitride in 2 of 10 that did, and only from 450 °C. Of 28 that gave an oxide, another nitride or nothing, it wrongly grew the conductor in 11 (4 with that crowding), and nothing in 14. With O₂ or O₃ as the only co-reactant, all 12 processes of Co, Cu, Ni and W really gave oxides, but it gave the metal in 7. It was off by a mean 122 K (23% of the absolute temperature; +89 K with its sign) in 11 lowest reported temperatures of growth, most of all on the nitrides, against 79 K for guessing their median. In 11 temperatures of decomposition, many only bounds and none on Cu or Ni, it was off by 264 K (51%; +264 K), or 135 K (26%; +84 K) with graphite, against 66 K. Those figures count as 650 °C the 2 that didn't grow below that, and the 7 that didn't decompose (1 with graphite).", "Against the tabulated enthalpies of 26 whole reactions of 12 precursors (halides, carbonyls and RuO₄), for each molecule of precursor, the mean absolute error was 1.57 eV (47% of the mean size) in rev-vdW-DF2, 1.59 (47%) in r²SCAN+rVV10, 1.94 (57%) in optB88-vdW and 1.76 (52%) in RPBE. Every one was too far uphill in every method, so the methods' spread doesn't show this error. VASP repeated three of them in all but RPBE, and was a further 0.05 to 0.36 eV uphill (2% to 13% of the error). In rev-vdW-DF2, 93 differences between them of over 0.3 eV (5.1 on average) were 15% off, and 95% had the right sign. So rev-vdW-DF2 missed our pass mark (0.5 eV and 15%). For 3 that burn two precursors' ligands, the mean absolute error was 5.53 eV (8.9% of the mean size) in rev-vdW-DF2, 4.46 (7.1%) in r²SCAN+rVV10, 5.67 (9.1%) in optB88-vdW and 4.88 (7.8%) in RPBE. So rev-vdW-DF2 missed our pass mark (the same).", "Against 15 barriers of small molecules on Ru, Rh, Ir and NiAl, derived from measurements (three are those of functionals that match molecular beams, one of them RPBE), the mean absolute error was 0.41 eV (46% of the mean size) in rev-vdW-DF2, 0.50 (55%) in r²SCAN+rVV10, 0.35 (39%) in optB88-vdW and 0.16 (18%) in RPBE. On average rev-vdW-DF2 put the 7 from the gas 0.56 eV (77%) too low, the 5 splittings on the surface 0.29 eV (31%) too low and the 3 recombinations 0.28 eV (22%) too high. In rev-vdW-DF2, 29 differences between them of over 0.2 eV (0.87 on average) were 58% off, and 86% had the right sign. So rev-vdW-DF2 missed our pass mark (0.2 eV and 25%, with differences under 50% off and 85% right in sign). RPBE met it. Trends between faces are barely tested. No measured case had a halogen, a precursor or a large ligand, or was on Mo or a silicide.", "Against 9 binding energies of H, O and small molecules on Ru, Rh and Ir, derived from measurements, the mean absolute error was 0.33 eV (29% of the mean size) in rev-vdW-DF2, 0.49 (43%) in r²SCAN+rVV10, 0.33 (29%) in optB88-vdW and 0.29 (25%) in RPBE. In rev-vdW-DF2, all of them were too strong. RPBE's error is mostly that of NH₃ and two alkanes, which it binds too weakly or not at all. In rev-vdW-DF2, 7 differences between them of over 0.2 eV (0.61 on average) were 25% off, and 100% had the right sign. So rev-vdW-DF2 missed our pass mark (0.2 eV and 25%, with differences under 50% off and 85% right in sign). Trends between faces are barely tested. No measured case had a halogen, a precursor or a large ligand, or was on Mo or a compound."], "this_network": {"fragments": 75, "steps": {"with a saddle": 100, "with no saddle on their lowest proposed path": 2, "with an estimated top": 3, "dropped, since a fragment of theirs falls apart by itself": 1, "left out for want of a value": 1}, "layers": 12, "left_out": ["AlI* + H* → Al* + HI*"]}, "how_steps_are_given": "All are for the bare face, and count from reactants that lie apart, so crowding changes them. A rate is the constant times each reactant's coverage, and a landing's is for one site at its dose's pressure. The lists of fastest steps rank only scissions, chosen transfers and desorption, and not additions or most other reverse steps, which may be faster.", "cycle": {"simulation": "rev-vdW-DF2's at 400 °C", "outcome": "self-limited growth, off the film's composition, with solid C favoured", "its last cycle's balance for each Ni atom, to two figures, without traces but with side reactions, which an endless supply of gas can make huge": "Ni(CH2CHCH2)Cp(g) + 2 AlI3(g) → 0.96 NiAl(s) + 0.35 AlCp(g) + 0.65 AlI(g) + 0.73 CpH(g) + 0.26 CH2CHCHCH2(g) + 0.13 CH3CHCH2(g) + 0.51 C2H2(g) + 0.16 H2(g) + 2.5 I2(g) + 0.23 I(g)", "doubt": "On a real face they may stay, or react in another way.", "route": "One closed route along that cycle's net flows, for one unit of NiAl. Others run beside it, so its net reaction needn't be the balance. On balance this route takes up no H2.", "net": {"reaction": "Ni(CH2CHCH2)Cp(g) + AlI3(g) → NiAl(s) + CpH(g) + 1/2 CH2CHCHCH2(g) + 1/2 C2H2(g) + 3/2 I2(g)", "electronic energy, and free energy at 200, 300 and 400 °C with each gas at 1 bar, in eV": {"rev-vdW-DF2": [2.25, 1.21, 1.01, 0.81], "r²SCAN+rVV10": [2.63, 1.58, 1.38, 1.18], "optB88-vdW": [2.31, 1.27, 1.06, 0.87], "RPBE": [2.19, 1.14, 0.94, 0.74]}, "by_other_methods": {"about": "Enthalpy at 298 K, partly from measurement. The gases and the solid's free atoms are in each method, in Gaussians, with rev-vdW-DF2's vibrations. The atoms condense by their elements' measured enthalpies of sublimation (CRC Handbook, 2000), and a compound forms from its elements in rev-vdW-DF2. It has no spin–orbit coupling, whose lowering of a heavy atom would put deposition further downhill. No rate or simulation uses it. Against the tabulated enthalpies of 12 reductions of gaseous halides and oxides by H₂, the mean absolute error was 0.46 eV (20% of the mean size) in ωB97M-V, 0.55 (23%) in ωB97M(2) and 0.35 (15%) in CCSD(T). So ωB97M-V missed our pass mark (0.5 eV and 15%). On the 26 reactions by which the slabs' methods were checked, the mean absolute error was 0.72 eV (21% of the mean size) in ωB97M-V, 0.85 (25%) in ωB97M(2) and 0.32 (9.4%) in CCSD(T). On the 3 that burn ligands, the mean absolute error was 1.68 eV (2.7% of the mean size) in ωB97M-V, 1.68 (2.7%) in ωB97M(2) and 0.32 (2.1%) in CCSD(T) (on the 1 that gave a value). No scored case had Rh or Ir. The double hybrid ωB97M(2) can break down on Ni and Co complexes: it gives 4.0 eV for Ni(CO)4 → Ni + 4 CO, over twice CCSD(T)'s 1.9. No scored case had Co.", "enthalpy_at_25_°C_eV": {"CCSD(T)": 2.92, "ωB97M-V": 1.86, "ωB97M(2)": 3.92}}}, "doses": [{"dose": "Ni(CH2CHCH2)Cp", "sum": "Ni(CH2CHCH2)Cp(g) → Ni* + cyclo[CCCHCHCH]* + 1/2 CHCHCHCH* + 1/2 C2H2(g) + 2 H2(g)", "steps": [{"step": "Ni(CH2CHCH2)Cp(g) → Ni(CH2CHCH2)(Cp)*", "rev-vdW-DF2": [-1.16, 0.0, 3.8, 3.8, 3.7], "r²SCAN+rVV10": [-1.26, 0.0, 3.8, 3.8, 3.7], "optB88-vdW": [-1.27, 0.0, 3.8, 3.8, 3.7], "RPBE": [-0.37, 0.0, 3.1, 2.6, 2.2]}, {"step": "Ni(CH2CHCH2)(Cp)* → Ni(cyclo[CCHCHCHCH])(CH2CHCH2)* + H*", "note": "Its top isn't a converged saddle, but is held where a learned potential's was.", "rev-vdW-DF2": [-2.56, 0.03, 12.1, 12.1, 12.1], "r²SCAN+rVV10": [-2.62, 0.09, 11.5, 11.6, 11.7], "optB88-vdW": [-2.61, 0.02, 12.1, 12.2, 12.2], "RPBE": [-1.93, 0.24, 9.9, 10.3, 10.6], "log10_prefactor": 12.4}, {"step": "Ni(cyclo[CCHCHCHCH])(CH2CHCH2)* → Ni(CH2CHCH2)* + cyclo[CCHCHCHCH]*", "rev-vdW-DF2": [-0.26, 0.42, 8.8, 9.5, 10.1], "r²SCAN+rVV10": [-0.23, 0.52, 7.8, 8.7, 9.3], "optB88-vdW": [-0.3, 0.34, 9.7, 10.3, 10.7], "RPBE": [-0.46, 0.34, 9.7, 10.2, 10.6], "bonds_at_the_saddle": "Ni–C 3.25 Å", "log10_prefactor": 13.2}, {"step": "cyclo[CCHCHCHCH]* → cyclo[CCCHCHCH]* + H*", "rev-vdW-DF2": [-0.36, 1.36, 0.0, 2.3, 3.9], "r²SCAN+rVV10": [-0.53, 1.3, 0.6, 2.8, 4.3], "optB88-vdW": [-0.41, 1.38, -0.2, 2.1, 3.7], "RPBE": [-0.24, 1.52, -1.7, 0.9, 2.7], "bonds_at_the_saddle": "C–H 1.65 Å", "log10_prefactor": 14.2}, {"step": "Ni(CH2CHCH2)* → Ni(CH2CHCH)* + H*", "rev-vdW-DF2": [0.05, 1.01, 3.4, 5.0, 6.1], "r²SCAN+rVV10": [0.13, 1.09, 2.7, 4.3, 5.6], "optB88-vdW": [-0.06, 1.03, 3.3, 4.9, 6.0], "RPBE": [0.15, 1.17, 1.7, 3.6, 4.9], "bonds_at_the_saddle": "C–H 1.66 Å", "log10_prefactor": 13.9}, {"step": "Ni(CH2CHCH)* → Ni* + CH2CHCH*", "rev-vdW-DF2": [0.16, 0.52, 7.4, 8.4, 9.0], "r²SCAN+rVV10": [0.29, 0.6, 6.5, 7.6, 8.4], "optB88-vdW": [0.13, 0.51, 7.5, 8.4, 9.1], "RPBE": [0.14, 0.53, 7.2, 8.2, 8.9], "bonds_at_the_saddle": "Ni–C 2.54 Å", "log10_prefactor": 12.9}, {"step": "CH2CHCH* → CHCHCH* + H*", "rev-vdW-DF2": [-0.25, 1.1, 3.0, 4.8, 6.1], "r²SCAN+rVV10": [-0.31, 1.26, 1.3, 3.4, 4.9], "optB88-vdW": [-0.31, 1.07, 3.4, 5.1, 6.3], "RPBE": [-0.08, 1.21, 1.9, 3.9, 5.3], "bonds_at_the_saddle": "C–H 1.71 Å", "log10_prefactor": 14.5}, {"step": "CHCHCH* → C2H2* + CH*", "times": "1/2", "rev-vdW-DF2": [-0.68, 1.5, -2.2, 0.4, 2.3], "r²SCAN+rVV10": [-0.83, 1.53, -2.5, 0.2, 2.1], "optB88-vdW": [-0.72, 1.53, -2.5, 0.2, 2.1], "RPBE": [-0.59, 1.53, -2.5, 0.2, 2.1], "bonds_at_the_saddle": "C–C 1.85 Å", "log10_prefactor": 13.6}, {"step": "CHCHCH* + CH* → CHCHCHCH*", "times": "1/2", "rev-vdW-DF2": [1.38, 2.28, -10.8, -6.6, -3.7], "r²SCAN+rVV10": [1.69, 2.56, -13.9, -9.2, -5.8], "optB88-vdW": [1.41, 2.32, -11.3, -7.0, -4.0], "RPBE": [1.26, 2.24, -10.4, -6.3, -3.4], "bonds_at_the_saddle": "C–C 2.07 Å", "log10_prefactor": 13.4}, {"step": "C2H2* → C2H2(g)", "times": "1/2", "rev-vdW-DF2": [2.91, 2.91, -13.5, -8.2, -4.4], "r²SCAN+rVV10": [3.1, 3.1, -15.5, -9.8, -5.8], "optB88-vdW": [2.95, 2.95, -13.9, -8.5, -4.7], "RPBE": [2.28, 2.28, -6.8, -2.7, 0.2], "log10_prefactor": 17.4}, {"step": "2 H* → H2*", "times": "2", "rev-vdW-DF2": [0.8, 1.05, 2.4, 4.2, 5.6], "r²SCAN+rVV10": [0.92, 1.19, 0.9, 3.0, 4.5], "optB88-vdW": [0.87, 1.13, 1.5, 3.5, 5.0], "RPBE": [0.73, 1.05, 2.3, 4.2, 5.6], "bonds_at_the_saddle": "H–H 0.92 Å", "log10_prefactor": 13.4}, {"step": "H2* → H2(g)", "times": "2", "rev-vdW-DF2": [0.05, 0.05, 11.5, 11.4, 11.3], "r²SCAN+rVV10": [0.05, 0.05, 11.5, 11.4, 11.3], "optB88-vdW": [0.06, 0.06, 11.3, 11.3, 11.2], "RPBE": [-0.01, 0.0, 12.1, 11.9, 11.8], "log10_prefactor": 11.8}]}, {"dose": "AlI3", "sum": "AlI3(g) + Ni* → NiAl(s) + 3/2 I2(g)", "steps": [{"step": "AlI3(g) → AlI3*", "rev-vdW-DF2": [-2.92, 0.0, 4.6, 4.6, 4.5], "r²SCAN+rVV10": [-3.02, 0.0, 4.4, 4.6, 4.5], "optB88-vdW": [-3.01, 0.0, 4.6, 4.6, 4.5], "RPBE": [-1.97, 0.0, 4.6, 4.6, 4.5]}, {"step": "AlI3* → AlI2* + I*, with no saddle by assumption", "note": "Many starts of AlI3* fell apart as they relaxed on the learned potential PET-MAD, so the simulation lets it split and rejoin with no saddle, beside any path that has one. DFT didn't test that.", "reaction_energy_eV": {"rev-vdW-DF2": -0.09, "r²SCAN+rVV10": -0.03, "optB88-vdW": -0.08, "RPBE": -0.24}}, {"step": "AlI2* → AlI* + I*", "rev-vdW-DF2": [-0.56, 0.12, 10.9, 11.1, 11.3], "r²SCAN+rVV10": [-0.69, 0.01, 12.0, 12.0, 12.1], "optB88-vdW": [-0.52, 0.16, 10.5, 10.8, 11.0], "RPBE": [-0.72, 0.14, 10.7, 10.9, 11.1], "bonds_at_the_saddle": "Al–I 3.04 Å", "log10_prefactor": 12.2}, {"step": "AlI* → Al* + I*", "rev-vdW-DF2": [-0.48, 0.16, 10.8, 11.1, 11.3], "r²SCAN+rVV10": [-0.49, 0.23, 10.1, 10.5, 10.8], "optB88-vdW": [-0.46, 0.17, 10.6, 10.9, 11.2], "RPBE": [-0.24, 0.47, 7.4, 8.3, 8.9], "bonds_at_the_saddle": "Al–I 3.04 Å", "log10_prefactor": 12.5}, {"step": "2 I* → I2(g)", "times": "3/2", "note": "No minimum was found for I2*, whose pieces stand for it.", "rev-vdW-DF2": [4.47, 4.47, -31.7, -23.5, -17.8], "r²SCAN+rVV10": [4.81, 4.81, -35.3, -26.5, -20.3], "optB88-vdW": [4.53, 4.53, -32.3, -24.0, -18.2], "RPBE": [3.89, 3.89, -25.5, -18.4, -13.5], "log10_prefactor": 15.8}, {"step": "Ni* → Ni(s)", "reaction_energy_eV": {"rev-vdW-DF2": 0.06, "r²SCAN+rVV10": -0.2, "optB88-vdW": 0.13, "RPBE": 0.2}}, {"step": "1/3 Ni(s) + Al* → 1/3 NiAl3(s)", "times": "3", "reaction_energy_eV": {"rev-vdW-DF2": -0.47, "r²SCAN+rVV10": -0.54, "optB88-vdW": -0.41, "RPBE": -0.43}}, {"step": "1/2 NiAl3(s) → 1/2 NiAl(s) + Al*", "times": "2", "reaction_energy_eV": {"rev-vdW-DF2": 0.09, "r²SCAN+rVV10": 0.14, "optB88-vdW": 0.04, "RPBE": 0.05}}]}, {"dose": "H2", "sum": "cyclo[CCCHCHCH]* + 1/2 CHCHCHCH* + 2 H2(g) → CpH(g) + 1/2 CH2CHCHCH2(g)", "steps": [{"step": "H2(g) → H2*", "times": "2", "rev-vdW-DF2": [-0.05, 0.0, 5.8, 5.7, 5.7], "r²SCAN+rVV10": [-0.05, 0.0, 5.8, 5.7, 5.7], "optB88-vdW": [-0.06, 0.0, 5.8, 5.7, 5.7], "RPBE": [0.01, 0.01, 5.8, 5.7, 5.7]}, {"step": "H2* → 2 H*", "times": "2", "rev-vdW-DF2": [-0.8, 0.24, 8.2, 8.4, 8.6], "r²SCAN+rVV10": [-0.92, 0.27, 7.9, 8.2, 8.4], "optB88-vdW": [-0.87, 0.26, 8.0, 8.3, 8.5], "RPBE": [-0.73, 0.32, 7.3, 7.7, 8.0], "bonds_at_the_saddle": "H–H 0.92 Å", "log10_prefactor": 10.6}, {"step": "cyclo[CCCHCHCH]* + H* → cyclo[CCHCHCHCH]*", "rev-vdW-DF2": [0.36, 1.72, -5.0, -1.8, 0.4], "r²SCAN+rVV10": [0.53, 1.83, -6.1, -2.8, -0.4], "optB88-vdW": [0.41, 1.79, -5.8, -2.5, -0.2], "RPBE": [0.24, 1.76, -5.4, -2.2, 0.1], "bonds_at_the_saddle": "C–H 1.65 Å", "log10_prefactor": 13.3}, {"step": "CHCHCHCH* + H* → CH2CHCHCH*", "times": "1/2", "rev-vdW-DF2": [-0.32, 1.07, 2.0, 4.0, 5.4], "r²SCAN+rVV10": [-0.34, 1.18, 0.9, 3.1, 4.6], "optB88-vdW": [-0.24, 1.09, 1.8, 3.8, 5.2], "RPBE": [-0.3, 1.01, 2.6, 4.5, 5.8], "bonds_at_the_saddle": "C–H 1.91 Å", "log10_prefactor": 13.4}, {"step": "CH2CHCHCH* + H* → CH2CHCHCH2*", "times": "1/2", "rev-vdW-DF2": [-0.45, 1.4, -0.9, 1.6, 3.4], "r²SCAN+rVV10": [-0.48, 1.55, -2.6, 0.2, 2.2], "optB88-vdW": [-0.4, 1.42, -1.2, 1.4, 3.2], "RPBE": [-0.54, 1.36, -0.6, 1.9, 3.6], "bonds_at_the_saddle": "C–H 1.62 Å", "log10_prefactor": 13.9}, {"step": "CH2CHCHCH2* → CH2CHCHCH2(g)", "times": "1/2", "rev-vdW-DF2": [2.57, 2.57, -8.7, -4.0, -0.8], "r²SCAN+rVV10": [2.79, 2.79, -11.0, -6.0, -2.4], "optB88-vdW": [2.6, 2.6, -9.1, -4.4, -1.1], "RPBE": [1.7, 1.7, 0.6, 3.6, 5.7], "log10_prefactor": 18.5}, {"step": "Ni(Cp)* → Ni* + (Cp)*", "rev-vdW-DF2": [0.71, 1.43, -2.2, 0.2, 2.0], "r²SCAN+rVV10": [1.11, 1.73, -5.3, -2.4, -0.2], "optB88-vdW": [0.59, 1.36, -1.5, 0.8, 2.5], "RPBE": [0.89, 1.75, -5.6, -2.6, -0.4], "bonds_at_the_saddle": "Ni–C 2.28 Å", "log10_prefactor": 12.8}, {"step": "(Cp)* + H* → CpH*", "rev-vdW-DF2": [0.13, 0.9, 3.5, 5.2, 6.4], "r²SCAN+rVV10": [0.09, 0.91, 3.3, 5.1, 6.3], "optB88-vdW": [0.19, 0.92, 3.2, 4.9, 6.2], "RPBE": [0.09, 0.82, 4.3, 5.9, 7.0], "bonds_at_the_saddle": "C–H 1.67 Å", "log10_prefactor": 13.1}, {"step": "CpH* → CpH(g)", "rev-vdW-DF2": [1.99, 1.99, -2.6, 1.0, 3.4], "r²SCAN+rVV10": [2.13, 2.13, -4.2, -0.3, 2.4], "optB88-vdW": [2.02, 2.02, -3.0, 0.7, 3.2], "RPBE": [1.03, 1.03, 7.6, 9.4, 10.6], "log10_prefactor": 18.5}, {"step": "Ni* + cyclo[CCHCHCHCH]* → Ni(cyclo[CCHCHCHCH])*", "rev-vdW-DF2": [-0.49, 0.98, 2.7, 4.5, 5.8], "r²SCAN+rVV10": [-0.84, 0.9, 3.5, 5.2, 6.3], "optB88-vdW": [-0.36, 1.03, 2.1, 4.1, 5.4], "RPBE": [-0.53, 1.06, 1.8, 3.8, 5.1], "bonds_at_the_saddle": "Ni–C 3.08 Å", "log10_prefactor": 13.1}, {"step": "Ni(cyclo[CCHCHCHCH])* + H* → Ni(Cp)*", "rev-vdW-DF2": [-0.26, 1.31, -0.3, 2.1, 3.7], "r²SCAN+rVV10": [-0.27, 1.44, -1.7, 0.9, 2.7], "optB88-vdW": [-0.21, 1.39, -1.1, 1.4, 3.1], "RPBE": [-0.33, 1.37, -0.9, 1.5, 3.3], "bonds_at_the_saddle": "C–H 1.58 Å", "log10_prefactor": 13.6}]}]}, "competing_reactions": {"fastest_steps_of_each_reactant_and_ligand": {"Ni(CH2CHCH2)(Cp)*": [{"step": "Ni(CH2CHCH2)(Cp)* → Ni(cyclo[CCHCHCHCH])(CH2CHCH2)* + H*", "values": "as above"}, {"step": "Ni(CH2CHCH2)(Cp)* → Ni(Cp)* + CH2CHCH2*", "rev-vdW-DF2": [-3.51, 0.29, 9.8, 10.3, 10.7], "r²SCAN+rVV10": [-3.61, 0.4, 8.7, 9.4, 9.9], "optB88-vdW": [-3.54, 0.31, 9.6, 10.2, 10.6], "RPBE": [-3.1, 0.65, 6.0, 7.2, 8.0], "bonds_at_the_saddle": "Ni–C 2.21 Å", "log10_prefactor": 12.9}, {"step": "Ni(CH2CHCH2)(Cp)* → Ni(CH2CHCH)(Cp)* + H*", "rev-vdW-DF2": [-2.32, 0.53, 8.1, 9.0, 9.6], "r²SCAN+rVV10": [-2.32, 0.6, 7.4, 8.4, 9.1], "optB88-vdW": [-2.44, 0.56, 7.8, 8.7, 9.4], "RPBE": [-1.79, 0.62, 7.2, 8.3, 9.0], "bonds_at_the_saddle": "C–H 1.65 Å", "log10_prefactor": 13.7}, {"step": "Ni(CH2CHCH2)(Cp)* → Ni(CH2CHCH2)Cp(g)", "rev-vdW-DF2": [1.16, 1.16, 5.3, 7.4, 8.8], "r²SCAN+rVV10": [1.26, 1.26, 4.2, 6.4, 8.0], "optB88-vdW": [1.27, 1.27, 4.2, 6.4, 8.0], "RPBE": [0.37, 0.37, 13.0, 13.1, 13.1], "log10_prefactor": 17.6}], "AlI3*": [{"step": "AlI3* → AlI2* + I*, with no saddle by assumption", "values": "as above"}, {"step": "AlI3* → AlI2* + I*", "rev-vdW-DF2": [-0.09, 0.25, 10.2, 10.7, 11.0], "r²SCAN+rVV10": [-0.03, 0.33, 9.4, 10.0, 10.4], "optB88-vdW": [-0.08, 0.26, 10.1, 10.6, 10.9], "RPBE": [-0.24, 0.26, 10.1, 10.6, 10.9], "bonds_at_the_saddle": "Al–I 3.53 Å", "log10_prefactor": 12.9}, {"step": "AlI3* → AlI3(g)", "rev-vdW-DF2": [2.92, 2.92, -13.2, -8.0, -4.3], "r²SCAN+rVV10": [3.02, 3.02, -14.2, -8.8, -5.0], "optB88-vdW": [3.01, 3.01, -14.1, -8.7, -5.0], "RPBE": [1.97, 1.97, -3.0, 0.5, 2.9], "log10_prefactor": 17.8}], "H2*": [{"step": "H2* → H2(g)", "values": "as above"}, {"step": "H2* → 2 H*", "values": "as above"}], "CH2CHCH2*": [{"step": "CH2CHCH2* → CH2CHCH* + H*", "rev-vdW-DF2": [0.15, 1.32, 1.0, 3.2, 4.8], "r²SCAN+rVV10": [0.07, 1.4, 0.2, 2.6, 4.2], "optB88-vdW": [0.13, 1.33, 1.0, 3.2, 4.8], "RPBE": [0.14, 1.32, 1.0, 3.2, 4.8], "bonds_at_the_saddle": "C–H 1.60 Å", "log10_prefactor": 14.8}], "(Cp)*": [{"step": "(Cp)* → cyclo[CCHCHCHCH]* + H*", "rev-vdW-DF2": [0.04, 1.57, -2.0, 0.7, 2.6], "r²SCAN+rVV10": [0.0, 1.54, -1.6, 1.0, 2.9], "optB88-vdW": [-0.01, 1.61, -2.4, 0.3, 2.3], "RPBE": [-0.03, 1.7, -3.4, -0.5, 1.6], "bonds_at_the_saddle": "C–H 1.53 Å", "log10_prefactor": 14.5}, {"step": "(Cp)* → CHCHCHCHCH*", "rev-vdW-DF2": [0.2, 1.62, -3.2, -0.3, 1.7], "r²SCAN+rVV10": [0.08, 1.6, -3.1, -0.2, 1.8], "optB88-vdW": [0.13, 1.63, -3.4, -0.4, 1.7], "RPBE": [0.31, 1.69, -4.0, -1.0, 1.2], "bonds_at_the_saddle": "C–C 2.15 Å", "log10_prefactor": 13.9}]}, "the_precursor_alone": {"gases_given_off_less_taken_up_per_nm2": {"H2(g)": 5.0, "Ni(CH2CHCH2)Cp(g)": -2.7, "C2H2(g)": 0.44, "CH3CHCH2(g)": 0.12, "AlCp(g)": 0.06}, "left_on_each_nm2": {"cyclo[CCCHCHCH]*": 2.6, "CHCHCH*": 0.87, "CHCHCHCH*": 0.64, "Al(CH2CHCH2)*": 0.22, "CHCHCC*": 0.12, "CH2CCH*": 0.11}, "one_of_its_routes": "Ni2Al3(s) + Ni(CH2CHCH2)Cp(g) → 3 NiAl(s) + cyclo[CCCHCHCH]* + CHCHCH* + 2 H2(g)", "steps": [{"step": "Ni(CH2CHCH2)Cp(g) → Ni(CH2CHCH2)(Cp)*", "values": "as above"}, {"step": "Ni(CH2CHCH2)(Cp)* → Ni(cyclo[CCHCHCHCH])(CH2CHCH2)* + H*", "values": "as above"}, {"step": "Ni(cyclo[CCHCHCHCH])(CH2CHCH2)* → Ni(CH2CHCH2)* + cyclo[CCHCHCHCH]*", "values": "as above"}, {"step": "cyclo[CCHCHCHCH]* → cyclo[CCCHCHCH]* + H*", "values": "as above"}, {"step": "Ni(CH2CHCH2)* → Ni* + CH2CHCH2*", "rev-vdW-DF2": [0.06, 0.85, 3.9, 6.5], "r²SCAN+rVV10": [0.36, 1.11, 1.1, 3.1, 4.6], "optB88-vdW": [-0.05, 0.74, 5.0, 6.4, 7.3], "RPBE": [0.15, 0.87, 3.6, 6.4], "bonds_at_the_saddle": "Ni–C 3.35 Å", "log10_prefactor": 12.9}, {"step": "CH2CHCH2* → CH2CHCH* + H*", "values": "as above"}, {"step": "CH2CHCH* → CHCHCH* + H*", "values": "as above"}, {"step": "2 H* → H2*", "times": "2", "values": "as above"}, {"step": "H2* → H2(g)", "times": "2", "values": "as above"}, {"step": "Ni* → Ni(s)", "values": "as above"}, {"step": "Ni2Al3(s) → 2 NiAl(s) + Al*", "reaction_energy_eV": {"rev-vdW-DF2": 0.41, "r²SCAN+rVV10": 0.47, "optB88-vdW": 0.44, "RPBE": 0.33}}, {"step": "1/3 Ni(s) + Al* → 1/3 NiAl3(s)", "times": "3", "values": "as above"}, {"step": "1/2 NiAl3(s) → 1/2 NiAl(s) + Al*", "times": "2", "values": "as above"}]}, "by_thermodynamics": {"Ni(CH2CHCH2)Cp": {"reaction": "Ni2Al3(s) + Ni(CH2CHCH2)Cp(g) → 3 NiAl(s) + 11/2 C(s) + 5/2 CH4(g)", "electronic energy, and free energy at 200, 300 and 400 °C with each gas at 1 bar, in eV": {"rev-vdW-DF2": [-5.21, -6.0, -6.15, -6.29], "r²SCAN+rVV10": [-5.39, -6.18, -6.33, -6.47], "optB88-vdW": [-5.21, -6.0, -6.15, -6.29], "RPBE": [-4.42, -5.21, -5.36, -5.5]}}, "AlI3": "none", "H2": "none"}, "decomposition_in_the_gas": {"method": "Single points in Gaussian bases in our DFT code, on PBE0-D3(BJ) structures, for the single steps that a search with the learned potential OrbMol-v2 found likeliest. Saddles have transition-state theory's rates, and bonds that break without one a ceiling, from rejoining at every collision. The rates are for 10 Pa of the vapour in 100 Pa of N2, and are forward ones alone, so less is lost where the products rejoin. Surfaces, chains and routes of several steps aren't counted, and can be far faster. Against 5 measured rates of silanes' and aluminium alkyls' eliminations at high pressure, the rates were off by a mean factor of 18.1 in ωB97M-V, 19.8 in PBE0-D3(BJ) and 86.0 in r²SCAN-D4. As free-energy barriers, in ωB97M-V, 8 differences between them of over 0.2 eV (0.68 on average) were 29% off, and 100% had the right sign. So ωB97M-V missed our pass mark (tenfold, with differences under 50% off and 85% right in sign). No transition metal's rate was checked, nor the slowing at low pressure. These rates aren't in the simulation.", "Ni(CH2CHCH2)Cp": {"fastest_at_400_°C": "Ni(CH2CHCH2)Cp → NiHCp + CH2CCH2", "doubts": ["Some of these results are doubtful; see the notes after them."], "log10 of a ceiling on the calculated channels' forward rate per second at 200, 300 and 400 °C": {"ωB97M-V": [-7.3, -2.6, 0.7], "PBE0-D3(BJ)": [-8.6, -3.6, -0.2], "r²SCAN-D4": [-12.4, -6.8, -2.9], "ωB97M(2)": [-23.1, -15.6, -10.4], "CCSD(T)": [-15.0, -8.9, -4.7]}, "notes_on_the_results": {"doubts": ["The fastest channel, Ni(CH2CHCH2)Cp → NiHCp + CH2CCH2, needs a change of spin, so its real rate may be lower by many powers of ten.", "ωB97M-V's energy of Ni(CH2CHCH2)Cp → NiHCp + CH2CCH2 is 70 kJ/mol below CCSD(T)'s 337 (both electronic), so the main value is unsure.", "The energy of Ni(CH2CHCH2)Cp → NiHCp + CH2CCH2 by ωB97M(2) lies 97 kJ/mol outside the other functionals' 267 to 313 (all electronic). Either side may be wrong."]}}, "AlI3": {"fastest_at_400_°C": "AlI3 → AlI2 + I", "doubts": ["Some of these results are doubtful; see the notes after them."], "log10 of a ceiling on the calculated channels' forward rate per second at 200, 300 and 400 °C": {"ωB97M-V": [-21.0, -15.3, -11.3], "PBE0-D3(BJ)": [-20.9, -15.2, -11.2], "r²SCAN-D4": [-20.4, -14.8, -10.9], "ωB97M(2)": [-22.0, -16.1, -12.0], "CCSD(T)": [-21.9, -16.1, -12.0]}, "notes_on_the_results": {"doubts": ["The splitting of Al2I6 isn't counted as decomposition. The total lacks their reactions with each other, and the oligomers' own channels."]}}, "H2": {"fastest_at_400_°C": "H2 → 2 H", "log10 of a ceiling on the calculated channels' forward rate per second at 200, 300 and 400 °C": {"ωB97M-V": [-39.8, -31.6, -25.8], "PBE0-D3(BJ)": [-38.0, -30.1, -24.5], "r²SCAN-D4": [-39.4, -31.3, -25.6], "ωB97M(2)": [-39.8, -31.6, -25.8], "CCSD(T)": [-40.2, -31.9, -26.1]}}}}, "simulated_growth": {"about": "Simulated every 25 °C. Growth is the metal's atoms a nm² in the last cycle, and counts from 0.15. It's unlimited, as in chemical vapour deposition, if it's over 30 or if a dose of the precursor by itself still deposits over a quarter as much after 200 to 1,900 s of it, on the shared steps, which lack any traps or routes that this cycle's add. That deposit may then still be changing, by tenfold or more. What one reactant deposits otherwise is named at about that share, and etching is a net loss of the metal. Such rates assume an endless supply of gas. Self-limited growth needn't be saturated, since the cycle may clear the residues that stop a reactant by itself. A window is where growth is self-limited, the metal's share of the deposit is within 9 at.% of the film's, the precursor doesn't go on depositing with its residues, and no foreign solid is named. One is named only if it's favoured at the end of every dose (in unlimited growth, of the precursor's), among the elements and the incomplete set of compounds, nearly all binary, that were calculated. The face also has to hold over one atom a nm² of each of its foreign elements, even if only in whole ligands, so a solid may be favoured within a window too. Of several, the one that gains most for each of its atoms is named, though another may be more stable. All four functionals put every checked deposition from a halide, a carbonyl or RuO4 too far uphill, by about half of its enthalpy's mean size, so a lack of growth, or etching, may be false even where they agree.", "doubt": "Any metal from the precursor by itself grows at this compound face's rates, though it would soon cover the face, so such growth may be false. The precursor's carbon has no sink in the model's main runs, so any that stays shuts the face, and limits the growth by assumption. A lack of deposition by the precursor alone, or a window's upper end, is therefore no sign that it's stable. Only bare C atoms and chains become graphite, so any other fragments can jam the face, and delay that by over 100 K.", "rev-vdW-DF2": {"outcomes": {"50 °C": "no growth of Ni2Al3", "75 to 350 °C": "no growth of Ni2Al3, with solid C favoured", "375 to 575 °C": "self-limited growth, off the film's composition, with solid C favoured", "625 to 650 °C": "unlimited growth, off the film's composition, with solid C favoured"}, "°C": [100, 150, 200, 250, 350], "Ni in a cycle": [0, 0, 0, 0, 0.024, 0.059], "Al in a cycle": [0, 0, 0, -0.0075, 0.02], "Ni from the precursor alone, with no sink for its carbon": [0.017, 0, 0, 0, 0, 0, -0.011], "Ni from the precursor alone, if its residues can form solids, and its carbon graphite, with no barrier": [0.017, 0, 0, 0, 0, 0, -0.011], "still_changing_in_the_last_cycle": "275 to 375 °C", "earlier_cycles_that_did_grow_where_the_last_doesn't,_if_ten_or_more": {"350 °C": 61}, "at_350_°C_where_the_cycles_give_no_growth": {"most_limiting_step": "CHCHCH* → C2H2* + CH*, in the dose and purge of AlI3. Its barrier on the bare face is 1.50 eV. Made ten times faster both ways, it raises the growth a few cycles later from 0.059 to 0.21, the most of 24 tried that pile up no residue. Over the last 20 of 200 more cycles the mean growth is 0.21 with that haste, and 0.06 without."}}, "r²SCAN+rVV10": {"outcomes": {"50 to 75 °C": "no growth of Ni2Al3", "100 °C": "no growth of Ni2Al3, with solid Al4C3 favoured", "125 to 450 °C": "no growth of Ni2Al3, with solid C favoured", "475 to 550 °C": "self-limited growth, off the film's composition, with solid C favoured", "625 to 650 °C": "unlimited growth, off the film's composition, with solid C favoured"}, "°C": [100, 150, 200, 250, 350], "Ni in a cycle": [0, 0, 0, 0, 0, 0, 0], "Al in a cycle": [0, 0, 0, 0, 0, 0, -0.0059], "Ni from the precursor alone, with no sink for its carbon": [0, 0, 0, 0, 0, 0], "Ni from the precursor alone, if its residues can form solids, and its carbon graphite, with no barrier": [0, 0, 0, 0, 0, 0], "still_changing_in_the_last_cycle": "125 and 400 °C", "at_400_°C_where_the_cycles_give_no_growth": {"most_limiting_step": "None was confirmed. Making I* → I(g) ten times faster both ways raises the growth a few cycles later from -0.003 to 0.019, the most of 15 tried that pile up no residue, but that gain fades. Over the last 20 of 200 more cycles the mean growth is 0.00054 with that haste, and 0.00044 without. No other step was followed so long."}}, "optB88-vdW": {"outcomes": {"50 to 325 °C": "no growth of Ni2Al3, with solid C favoured", "350 to 575 °C": "self-limited growth, off the film's composition, with solid C favoured", "625 to 650 °C": "unlimited growth, off the film's composition, with solid C favoured"}, "°C": [100, 150, 200, 250, 350], "Ni in a cycle": [0, 0, 0, 0, 0], "Al in a cycle": [0, 0, -0.0055, -0.0058, 0, 0.023], "Ni from the precursor alone, with no sink for its carbon": [0, 0.013, 0, 0, 0, 0, 0], "Ni from the precursor alone, if its residues can form solids, and its carbon graphite, with no barrier": [0, 0.013, 0, 0, 0, 0, 0], "still_changing_in_the_last_cycle": "250 and 350 °C"}, "RPBE": {"outcomes": {"50 to 100 °C": "no growth of Ni2Al3", "125 °C": "no growth of Ni2Al3, with solid C favoured", "150 to 200 °C": "no growth of Ni2Al3", "225 to 500 °C": "no growth of Ni2Al3, with solid C favoured", "525 to 575 °C": "etching, with solid C favoured", "600 to 650 °C": "etching, with solid C favoured; a dose converts or removes nearly all of the main solid within reach, so the amounts may depend on that assumed depth"}, "°C": [100, 150, 200, 250, 350], "Ni in a cycle": [-0.0096, -0.0053, -0.0092, 0, -0.0093, 0, 0.013], "Al in a cycle": [-0.026, -0.015, 0, -0.014, 0, 0.012], "Ni from the precursor alone, with no sink for its carbon": [0, 0, 0, 0.0058, 0, 0.0056, -0.0099], "Ni from the precursor alone, if its residues can form solids, and its carbon graphite, with no barrier": [0, 0, 0, 0.0058, 0, 0.012, 0], "at_400_°C_where_the_cycles_give_no_growth": {"most_limiting_step": "None was confirmed. Making AlI3* → AlI2* + I* ten times faster both ways raises the growth a few cycles later from 0.015 to 0.077, the most of 29 tried that pile up no residue, but that gain fades. Over the last 20 of 200 more cycles the mean growth is 0.018 with that haste, and 0.019 without. No other step was followed so long."}}, "rev-vdW-DF2, if every adsorbate crowds every other": {"50 to 75 °C": "no growth of Ni2Al3", "100 to 450 °C": "no growth of Ni2Al3, with solid C favoured", "475 to 525 °C": "self-limited growth, off the film's composition, with solid C favoured", "550 °C": "unlimited growth, off the film's composition, with solid C favoured", "575 to 625 °C": "unlimited growth, off the film's composition, with solid C favoured; a dose converts or removes nearly all of the main solid within reach, so the amounts may depend on that assumed depth", "650 °C": "unlimited growth, off the film's composition, with solid C favoured"}, "rev-vdW-DF2, if a metal atom can join or leave the film with one halogen, as at a kink": {"50 °C": "no growth of Ni2Al3", "75 to 350 °C": "no growth of Ni2Al3, with solid C favoured", "375 to 575 °C": "self-limited growth, off the film's composition, with solid C favoured", "625 to 650 °C": "unlimited growth, off the film's composition, with solid C favoured"}}, "one_simulated_cycle": {"about": "Only the largest amounts are given.", "doses": [{"dose": "Ni(CH2CHCH2)Cp", "gases_given_off_less_taken_up": {"H2(g)": 1.2, "Ni(CH2CHCH2)Cp(g)": -0.6, "C2H2(g)": 0.059, "AlCp(g)": 0.013}, "left_after_its_purge": {"cyclo[CCCHCHCH]*": 3.7, "NiI2*": 3.0, "Ni*": 1.1, "CHCHCH*": 0.33, "CHCHCHCH*": 0.14, "I*": 0.086}, "change_in_solids": {"NiAl(s)": -0.11, "Ni5Al3(s)": 0.034}}, {"dose": "AlI3", "gases_given_off_less_taken_up": {"I2(g)": 1.3, "AlI3(g)": -0.99, "AlI(g)": 0.32, "I(g)": 0.11, "C2H2(g)": 0.09, "AlCp(g)": 0.0086}, "left_after_its_purge": {"cyclo[CCCHCHCH]*": 3.7, "NiI2*": 3.0, "Ni*": 0.58, "CHCHCHCH*": 0.21, "I*": 0.12}, "change_in_solids": {"NiAl(s)": 0.74, "Ni5Al3(s)": -0.034}}, {"dose": "H2", "gases_given_off_less_taken_up": {"H2(g)": -1.1, "CpH(g)": 0.36, "AlCp(g)": 0.15, "CH2CHCHCH2(g)": 0.13, "Ni(CH2CHCH2)Cp(g)": 0.1, "C2H2(g)": 0.1, "CH3CHCH2(g)": 0.066}, "left_after_its_purge": {"cyclo[CCCHCHCH]*": 3.1, "NiI2*": 3.0, "Ni*": 0.63, "I*": 0.12, "CH*": 0.095}, "change_in_solids": {"NiAl(s)": -0.16}}]}, "simulated_window_up_to_400_°C": {"rev-vdW-DF2": "none", "r²SCAN+rVV10": "none", "optB88-vdW": "none", "RPBE": "none", "agreement": "No functional has one.", "rev-vdW-DF2, if every adsorbate crowds every other": "none", "rev-vdW-DF2, if the steps whose tops weren't found have no barrier": "none", "rev-vdW-DF2, if a metal atom can join or leave the film with one halogen, as at a kink": "none", "self-limited growth, without the window's other conditions": {"rev-vdW-DF2": "375 to 400 °C", "r²SCAN+rVV10": "none", "optB88-vdW": "350 to 400 °C", "RPBE": "none"}}}